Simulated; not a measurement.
{"formula": "Tl2BaNbCl8", "space_group": "P2/m", "property": "band gap", "method": {"name": "HSE06, without phonons or spin–orbit coupling", "program": "dft", "known_error": "In our one test on a magnet of a 4d or 5d metal HSE06's gap was about 2 eV wider than the measured one, and in 44 magnetic insulators of 3d metals it missed by 0.7 eV on average."}, "notes": ["Whether the gap is direct is judged in the zone of the magnetic cell, which is twice as large as the crystal's primitive cell and folds its bands.", "Spin–orbit coupling, which is left out, may narrow this gap.", "In our tests on 202 insulators with thallium, it took 0.15 eV off the gap in the median, and up to 1.0.", "An atomic sphere holds only a third to three quarters of a 4d or 5d ion's spin.", "The remaining notes are on the crystal's structure and ground state.", "r²SCAN+rVV10 can choose the wrong magnetic order, or give one to a crystal that really has none."], "caution": "The crystal's structure or ground state is in some doubt; see the notes after the results.", "values": {"band_gap_eV": 1.82, "gap_type": "direct", "least_direct_gap_eV": 1.82, "band_gap_with_spin_orbit_eV": null, "sizes_of_the_largest_moments_within_atomic_spheres_μB": {"Nb": 0.63}}, "structure": {"cell": {"a": 5.682, "b": 8.956, "c": 7.451, "beta": 106.22}, "sites": [["Tl", "2i", 0, 0.2552, 0], ["Ba", "1g", 0.5, 0, 0.5], ["Nb", "1h", 0.5, 0.5, 0.5], ["Cl", "2m", -0.0335, 0, 0.2537], ["Cl", "2n", 0.0891, 0.5, 0.3205], ["Cl", "4o", 0.4344, 0.3, 0.7109]], "relaxed_in": "r²SCAN+rVV10", "starting_structure": "a calculated one from the Alexandria database"}, "ground_state": {"method": "r²SCAN+rVV10", "program": "dft", "energy_above_hull_meV_per_atom": 101, "band_gap_eV": 0.68, "band_gap_with_spin_orbit_eV": 0.66, "magnetic_order": "antiferromagnetic"}, "notes_on_the_results": {"notes": ["HSE06 with spin–orbit coupling isn't set up here for magnets. The change that the coupling makes in r²SCAN+rVV10 would leave a gap of 1.81 eV, but what it does to this partly filled shell there needn't hold in HSE06.", "The remaining notes are on the crystal's structure and ground state.", "The crystal's relaxation moved far from the starting structure."]}, "run_times": {"this_property": ["HSE06 single point with band energies (24 atoms, 12 k-points, bands at 5 k-points, spin-polarised): 88 s on 32 vCPUs (Intel Xeon)."]}}